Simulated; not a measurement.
{"material": "amorphous Hf₉₂Al₈ oxynitride with 27% N", "nominal_atomic_percent": {"Al": 2.93, "Hf": 33.74, "N": 17.1, "O": 46.23}, "how_its_cells_were_made": "The learned potential PET-MAD-S 1.6 cooled 6 melts of about 100 atoms (starting temperature 4100 to 4500 K) at 90 to 290 K/ps, with its pressure corrected to DFT's, to 45% of their starting temperature, and then to 300 K in a few ps. VASP, in r²SCAN+rVV10 without spin, then relaxed each glass's atoms and volume at 0 K. Springs kept the hot anions from pairing. So fast a quench leaves more disorder than a real glass has, and the composition may really crystallise or unmix.", "cell": "Number 3 of 6. One cell's values scatter about the glass's.", "atoms_in_the_cell": {"Al": 3, "Hf": 34, "N": 17, "O": 47}, "structure": {"method": "A learned potential's quench, last relaxed in r²SCAN+rVV10 by our DFT code.", "cubic_cell_side_angstrom": 10.741, "positions_angstrom": {"Al": [[8.84, 0.1, 5.4], [5.25, 0.02, 3.05], [5.84, 0.4, 5.9]], "Hf": [[3.39, 1.86, 6.91], [0.41, 9.3, 10.46], [5.94, 6.91, 9.05], [0.38, 8.26, 6.97], [6.79, 2.66, 1.61], [4.61, 4.02, 10.49], [9.96, 5.87, 4.84], [7.49, 6.46, 6.55], [3.56, 6.59, 6.82], [3.33, 9.5, 8.29], [3.19, 1.26, 0.56], [10.23, 1.58, 0.96], [7.18, 8.63, 3.56], [1.24, 4.33, 9.25], [8.35, 3.92, 9.96], [4.55, 5.92, 3.01], [4.45, 2.94, 4.18], [1.83, 4.15, 5.68], [9.1, 3.08, 7.07], [0.64, 1.2, 8.71], [10.45, 9.24, 2.92], [9.33, 6.71, 9.08], [2.26, 0.68, 3.65], [7.82, 9.46, 0.49], [8.59, 9.98, 8.14], [5.84, 3.84, 7.09], [1.91, 4.27, 2.16], [7.44, 3.24, 4.45], [7.87, 5.95, 1.84], [10.51, 2.6, 4.0], [2.04, 7.62, 4.28], [5.95, 1.28, 9.21], [2.23, 7.09, 0.72], [4.7, 9.23, 0.77]], "N": [[7.25, 2.91, 8.5], [7.8, 4.45, 6.1], [5.57, 5.95, 7.04], [1.57, 2.16, 4.96], [7.37, 10.63, 9.61], [3.84, 3.76, 6.15], [0.79, 8.27, 1.41], [6.78, 4.49, 0.63], [10.72, 7.65, 4.29], [6.33, 9.82, 1.9], [6.04, 2.28, 5.67], [1.18, 0.56, 10.67], [2.39, 8.46, 6.71], [5.88, 4.22, 3.4], [3.67, 10.58, 2.08], [9.05, 1.93, 5.34], [5.26, 2.07, 0.29]], "O": [[0.1, 9.89, 8.47], [8.32, 2.18, 0.34], [6.31, 8.13, 10.6], [1.37, 5.31, 0.32], [2.37, 5.38, 8.0], [10.59, 2.73, 9.99], [5.83, 9.94, 4.54], [2.69, 3.14, 10.42], [4.86, 0.29, 7.44], [10.5, 4.09, 6.01], [5.79, 1.66, 3.1], [4.56, 2.77, 8.46], [9.19, 8.58, 9.95], [6.29, 6.93, 2.71], [0.23, 0.75, 2.96], [9.69, 6.67, 6.83], [0.3, 3.08, 1.92], [9.52, 1.24, 7.97], [8.5, 2.48, 2.84], [2.28, 0.43, 7.81], [9.08, 5.82, 0.18], [1.56, 2.84, 7.76], [1.63, 6.19, 5.7], [8.69, 9.99, 3.86], [3.12, 4.45, 3.88], [2.24, 6.36, 2.68], [4.66, 8.09, 8.04], [9.65, 10.31, 1.05], [7.89, 7.29, 4.86], [4.04, 7.55, 1.54], [8.75, 5.12, 3.38], [4.23, 10.62, 10.0], [0.6, 4.56, 3.83], [9.85, 9.69, 6.27], [2.56, 8.64, 10.05], [8.55, 8.02, 2.06], [7.75, 7.99, 7.99], [3.85, 4.78, 1.42], [9.96, 4.66, 8.66], [1.63, 9.55, 3.88], [4.0, 6.93, 4.74], [2.9, 2.32, 2.4], [4.49, 5.84, 9.74], [7.45, 10.61, 6.53], [0.46, 7.42, 8.91], [3.89, 0.92, 4.98], [7.55, 5.64, 8.79]]}}, "density": {"method": "The volume that VASP's r²SCAN+rVV10 gave after the learned potential's quench.", "known_error": "It was 4% from the measured density (root mean square) in 45 oxide glasses and dense films.", "g_per_cm3": 9.57}, "thermal_conductivity": {"method": "Calculated by the harmonic theory of Allen and Feldman, in r²SCAN+rVV10 without spin, by our plane-wave PAW DFT code. That relaxed the cell's atoms again at its volume, to 0.003 eV/Å, and found its force constants by perturbation theory, at 500 eV and Γ. They were interpolated to 4×4×4 wavevectors, with the long-ranged forces of the Born charges. A mode's diffusivity sums its couplings to the others by the heat flux, and we gave that sum's delta function a Gaussian's standard deviation of 1.1 meV, which is four spacings of the lower half of the modes. The modes have Bose–Einstein statistics, and the structure is frozen at every temperature. Anharmonicity, the long free paths of sound waves, any electrons' heat and a film's interfaces are left out.", "known_error": "It usually reads low, and it failed its check on films. For about 55 bulk oxide glasses at room temperature, it gave a median 0.8 of the measured value, and 0.65 to 1.1 for eight in ten. About a quarter of those were measured as diffusivities, which we multiplied by our own heat capacities. For 19 oxide and nitride films the median was 0.8 too, but that range was 0.5 to 1.6, and it predicted the changes between one laboratory's films no better than assuming none. In–Zn and In–Ga–Zn oxides read 0.45 to 0.75, and no oxide of Hf or Zr could be checked. Other temperatures are nearly unchecked, and the cold values can be much lower still, as Si₃N₄'s was at 100 K.", "at_300_k_w_per_m_k": 0.838, "along_x_y_and_z_at_300_k_w_per_m_k": [0.827, 0.864, 0.821], "by_temperature_w_per_m_k": {"100 K": 0.402, "150 K": 0.556, "200 K": 0.678, "250 K": 0.77, "300 K": 0.838, "400 K": 0.924, "500 K": 0.973, "600 K": 1.0}}, "dielectric_response": {"method": "Perturbation theory in r²SCAN+rVV10 by our DFT code, on a shifted 2×2×2 mesh, with the ions' part from the harmonic modes at Γ. One soft mode can dominate that part in a cell.", "known_error": "These weren't themselves checked against measurements. In 356 oxide cells both constants were a median 2% above those of a method in VASP, whose static constant erred by about 25% against measured oxides. That one was 1.6 to 1.8 times too high for five of nine films with much La or Zr, and only 0.4 to 0.6 of the four highest measured constants, those of Nb₂O₅, SrTa₂O₆, LaLuO₃ and a bismuth borate.", "electronic_dielectric_constant": 5.21, "static_dielectric_constant": 24.7, "mean_born_charges_e": {"Al": 3.06, "Hf": 4.92, "N": -3.16, "O": -2.62}}, "notes_on_the_results": {"remarks": ["2 of the 6 melts showed Bragg peaks at first, and ended amorphous only when cooled again, faster."]}, "run_times": ["r²SCAN+rVV10 relaxation, perturbation theory with a field and Allen–Feldman sums in our DFT code (101 atoms): 1,197 s on 16 vCPUs (Intel Xeon)."]}